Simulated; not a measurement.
{"fragment": "SiH4", "formula": "SiH4", "covered_by": "Cl*, 6 in the cell, or 5.3 a nm²", "face": "Mo(110)", "about": "Part of a network of reactions for the thermal atomic layer deposition of Mo on itself. The slab was cut from the crystal at rev-vdW-DF2's lattice (a = 3.149 Å), and is 6.7 Å thick, with its lowest 50% of atoms held. In rev-vdW-DF2's tests of this slab with Cl, CO and an adatom, a finer k-mesh than the energies' moved an energy of adsorption by up to 0.03 eV (1.5%), a wider cell (where the site was the same) by 0.02 eV (0.8%), and more held layers by 0.02 eV (0.9%), where the percentages are of those energies' mean size. ", "method": "Plane-wave PAW DFT in our DFT code. rev-vdW-DF2 made the structures and vibrations, from starts that learned potentials proposed, and r²SCAN+rVV10, optB88-vdW and RPBE are single points on those structures. optB88-vdW is close kin to rev-vdW-DF2, so their agreement shows little. RPBE has no dispersion, so it binds large fragments too weakly, to the slab and to each other. A star marks what is adsorbed. Energies are electronic, with no zero-point energy unless they say so. PET-MAD ran with D3 dispersion. The slab is Mo64, with its lowest 32 atoms held, in a cell of 1.12 nm² by 25 Å, with a dipole correction. Its k-mesh is 2×2 shifted for structures and 3×3 for energies, which are extrapolated from a Gaussian smearing of 0.2 eV. Each energy had a search for lower electronic states. rev-vdW-DF2's also tested for a magnet, and the other methods have spin only where it found one. In a bond or a structure the slab's atoms are marked (s) and the layer's (l), and z is from the slab's highest atom under the layer alone. Atoms count as bonded within 1.22 times the sum of their covalent radii plus 0.1 Å, and hollows of different stacking aren't told apart. Wavenumbers are with the slab held still, so by the reduced mass the stretch of a bond to one of its atoms is too low, by up to about half where that atom is much the lighter. The layer is held still too, so the stretch of a heavy atom's bond to one of its light atoms can be several times too low. The layer's copies are spectators, and whatever the equation names is added to them. Every structure has that same count, which stay whole on the slab but are arranged anew, and its energy is taken against the layer alone, as its own search arranged it, which needn't be the lowest way. What is added can squeeze the spectators into the rest of a small cell, which can cost more than on a wide face at this coverage. Only a metal atom that is added, bare or in a complex, may bond to spectators, and not if one of its ligands is their like. Any other bond to one counts as another species, and so as another step. Whether such a layer would form, or last at a process's temperature, isn't tested here.", "the_layer_alone_in_rev-vdW-DF2": {"copies_by_their_bonds": {"Cl to 3 Mo": 6}}, "known_errors": ["Against 9 binding energies of H, O and small molecules on Ru, Rh and Ir, derived from measurements, the mean absolute error was 0.33 eV (29% of the mean size) in rev-vdW-DF2, 0.49 (43%) in r²SCAN+rVV10, 0.33 (29%) in optB88-vdW and 0.29 (25%) in RPBE. In rev-vdW-DF2, all of them were too strong. RPBE's error is mostly that of NH₃ and two alkanes, which it binds too weakly or not at all. In rev-vdW-DF2, 7 differences between them of over 0.2 eV (0.61 on average) were 25% off, and 100% had the right sign. So rev-vdW-DF2 missed our pass mark (0.2 eV and 25%, with differences under 50% off and 85% right in sign). Trends between faces are barely tested. No measured case had a halogen, a precursor or a large ligand, or was on Mo or a compound.", "That check is of clean faces. Among spectators only two values were checked, water's binding among O on Ru and CO's barrier to burning among O on Rh (with 0.44 of a layer, against the measured 0.5), and the mean absolute error was 0.18 eV (20% of the mean size) in rev-vdW-DF2, 0.33 (37%) in r²SCAN+rVV10, 0.18 (21%) in optB88-vdW and 0.27 (30%) in RPBE. These are too few for a pass.", "A lower arrangement may exist. A fragment that is no step's reactant has seldom had such a start.", "Of 161 random states and tops on covered faces, a search twice as long from another seed found one lower by over 0.1 eV for 29 (18%), by 1.12 eV at most, and only a higher one for 25. It found one for 1 of the 2 that had none.", "In 14 random cases with no spin in the narrower cells, VASP's r²SCAN+rVV10 gave the saddles' heights over their two ends within 0.008 eV of this program's on average (1.0% of their mean size), and 0.04 eV at worst."], "search": "The learned potential PET-MAD relaxed 56 starts, and then 32 changes to the lowest. The starts brought the free molecule down onto the layer or into a hole in it, or took its poses from the clean face, so a lower form may lie behind a barrier. Some were set aside, as it broke up (28 starts). Another learned potential relaxed the lowest again. DFT relaxed 6 of the proposed structures.", "reaction": "SiH4(g) → SiH4*", "its_energy_eV": {"covered": {"rev-vdW-DF2": -1.66, "r²SCAN+rVV10": -1.99, "optB88-vdW": -1.43, "RPBE": -0.83, "range": "1.16 eV, 79% of their mean size (0.56 eV without RPBE)", "signs": "agree"}, "clean": {"rev-vdW-DF2": -2.45, "r²SCAN+rVV10": -2.78, "optB88-vdW": -2.26, "RPBE": -1.83}}, "rise_from_the_clean_face_eV": {"rev-vdW-DF2": 0.79, "r²SCAN+rVV10": 0.79, "optB88-vdW": 0.83, "RPBE": 1.0, "range": "0.21 eV, 25% of their mean size (0.04 eV without RPBE)", "signs": "agree"}, "entrance": "PET-MAD pressed the molecule through the layer onto the slab and lifted it off in several ways, and DFT relaxed only the highest point of the lowest one or two, with the height of its centre held and springs that keep its bonds from stretching far, which can raise it. A point whose layer then moved by over 0.8 Å is passed over, so the easiest way in may be lower. It lay 4.6 Å from the slab, and at -0.14 eV against the free molecule in rev-vdW-DF2. So no clear barrier over the gas was seen, but the potential may hide one further in.", "in_rev-vdW-DF2": {"bonded": "Si to 3 Mo; H to 1 Mo (×3)", "bonded_on_the_clean_face": "Si to 3 Mo; H to 1 Mo (×3)", "bonds_to_the_slab_Å": {"Si1–Mo(s)": [2.5, 2.52, 2.61], "H2–Mo(s)": [1.82], "H4–Mo(s)": [1.82], "H5–Mo(s)": [1.87]}, "own_bonds_Å": {"Si1–H2": 1.74, "Si1–H3": 1.49, "Si1–H4": 1.74, "Si1–H5": 1.71}, "bader_charge_e": -0.6, "bader_charges_e": {"Si1": 1.53, "H2": -0.49, "H3": -0.62, "H4": -0.49, "H5": -0.53}, "work_function_eV": {"the_layer_alone": 4.61, "with_it": 4.6}, "wavenumbers_cm-1": "165 213 337 377 399 555 569 645 999 1048 1091 1395 1549 1561 2147", "to_the_nearest_spectators_Å": ["H4–Cl(l) 3.23", "H2–Cl(l) 3.27", "H4–Cl(l) 3.43"], "structure_Å": "Si1 0.00 0.00 1.79; H2 1.27 1.19 1.69; H3 0.17 -0.11 3.26; H4 -0.76 -1.56 1.69; H5 -1.40 0.97 1.81; Mo(s) -0.51 -1.55 -0.11; Mo(s) -1.52 1.06 -0.06; Mo(s) 1.24 1.08 -0.12; Cl(l) -3.65 -3.01 1.85; Cl(l) 2.05 4.36 1.85; Cl(l) -0.98 -4.98 1.89"}, "doubts": ["Some of these results are doubtful; see the notes after them."], "notes_on_the_results": {"doubts": ["On PET-MAD 28 of 56 starts of SiH4* broke up, so it may split where it reaches the slab, as most of those starts put it in a ready hole in the layer. Its state is only the lowest that stayed whole.", "In rev-vdW-DF2 1 of 2 starts of SiH4* on the clean face didn't stay as they were. The lowest of those became SiH3* + H*, 0.32 eV below the given state, which may be short-lived.", "On PET-MAD 29 of 32 starts of SiH4* on the clean face broke up, so it may split as it lands. Its state is only the lowest that stayed whole."]}, "run_times": ["a search for a fragment's layers with the learned potential PET-MAD (80 atoms): 1,005 s on 16 vCPUs (AMD EPYC).", "anneals by molecular dynamics, and relaxations with a learned potential, and not DFT (70 atoms): 75 s on one shared H100.", "relaxations with a learned potential, and not DFT, 2 runs (70 to 75 atoms): 1 to 2 s each on one shared H100.", "rev-vdW-DF2 relaxation of a slab in our DFT code, 11 runs (70 to 75 atoms): 36 to 166 s each on 16 vCPUs (AMD EPYC, Intel Xeon).", "rev-vdW-DF2 single point on a slab in our DFT code, with a search for lower electronic states, 8 runs (70 to 75 atoms): 19 to 421 s each on 16 vCPUs (AMD EPYC, Intel Xeon).", "a search for a fragment's poses with the learned potential PET-MAD (69 atoms): 153 s on 16 vCPUs (AMD EPYC).", "a search for a fragment's poses among spectators with the learned potential PET-MAD, 2 runs (75 atoms): 289 to 320 s each on 16 vCPUs (AMD EPYC).", "r²SCAN+rVV10 single point on a slab in our DFT code, with a search for lower electronic states, 4 runs (70 to 75 atoms): 121 to 261 s each on 16 vCPUs (AMD EPYC, Intel Xeon).", "optB88-vdW single point on a slab in our DFT code, with a search for lower electronic states, 4 runs (70 to 75 atoms): 42 to 67 s each on 16 vCPUs (AMD EPYC).", "RPBE single point on a slab in our DFT code, with a search for lower electronic states, 4 runs (70 to 75 atoms): 31 to 98 s each on 16 vCPUs (AMD EPYC, Intel Xeon).", "rev-vdW-DF2 force constants of an adsorbate by finite differences in our DFT code (75 atoms): 327 s on 16 vCPUs (AMD EPYC).", "rev-vdW-DF2 relaxation with a molecule's height held in our DFT code, with the learned potential PET-MAD choosing the steps, 2 runs (75 atoms): 55 to 85 s each on 16 vCPUs (AMD EPYC)."]}